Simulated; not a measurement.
{"formula": "Y2TiIr4P3", "space_group": "P-4m2", "property": "optical response and colour of a metal", "method": {"name": "r²SCAN", "program": "dft", "known_error": "In our tests on 21 metals, its reflectance near 633 nm missed the measured one by 4 percentage points in the median, but by 19 to 28 in copper, TiN and AuAl₂, and in an earlier test by 38 in VN."}, "notes": ["The spectrum is that of independent particles, without local fields or spin–orbit coupling. The free electrons' damping isn't calculated, but taken as 0.1 eV. The transitions between bands are smeared by 0.1 eV, and their lifetimes, which would smooth peaks and dips, are left out.", "A reflectance is a flat surface's at normal incidence, and the colour is that of its mirror reflection in daylight. They and ε are means over polarisations. The film is free-standing and has that mean ε, and the sunlight is AM1.5G. The sphere is far smaller than the wavelength, and a value for a range is a mean over photon energy. The dip is the lowest clear local minimum from 390 to 750 nm, and its place is only rough.", "The lowest plasmon is taken as the first energy at which ε₁ rises through zero with an ε₂ under 2, or under 5 if that zero is sharp. The strongest peak of energy loss can lie far higher. Over 8 eV ε₁ often grazes zero, so the plasmon can be many eV wide, and another zero could have counted. Its energy hasn't been tested against measurement."], "structure": {"cell": {"a": 3.982, "c": 10.379}, "sites": [["Y", "2g", 0, 0.5, 0.2651], ["Ti", "1a", 0, 0, 0], ["Ir", "1c", 0.5, 0.5, 0.5], ["Ir", "1d", 0, 0, 0.5], ["Ir", "2g", 0, 0.5, 0.8573], ["P", "1b", 0.5, 0.5, 0], ["P", "2g", 0, 0.5, 0.6352]], "relaxed_in": "r²SCAN", "starting_structure": "a calculated one from the Alexandria database"}, "values": {"unscreened_plasma_energy_of_free_electrons_eV": 2.14, "least_unscreened_plasma_energy_over_polarisations_eV": 2.01, "polarisation_of_plasmon_and_onset": "none, as they are those of the mean ε", "lowest_plasmon_eV": 19.64, "interband_onset_eV": null, "reflectance_percent": {"450 nm": 46, "550 nm": 43, "633 nm": 39, "650 nm": 39}, "permittivity_at_633_nm": {"ε1": 12, "ε2": 10}, "dip_in_reflectance": {"wavelength_nm": 660, "reflectance_percent": 39}, "interband_ε2": {"0.5 eV": 28, "0.75 eV": 28, "1 eV": 16, "1.25 eV": 13, "1.5 eV": 13, "2 eV": 10, "3 eV": 17, "5 eV": 10}, "colour_CIELAB": {"L*": 71, "a*": -3, "b*": -4, "C*": 5}, "sunlight_absorbed_by_an_opaque_piece_percent": 56, "daylight_through_a_10_nm_film_percent": 30, "width_of_hyperbolic_range_eV": 0.0, "absorption_of_a_small_sphere_in_water_um2_per_um3": {"400 to 700 nm": 8.3, "700 to 1350 nm": 5.2}, "mean_interband_ε2_from_800_to_2500_nm": 19}, "ground_state": {"method": "r²SCAN", "program": "dft", "energy_above_hull_meV_per_atom": 95, "magnetic_order": "none"}, "notes_on_the_results": {"notes": ["The free electrons' plasma energy is 2.14 eV (2.2 across c and 2.0 along c). The mean ε₁ first rises through zero at 0.54 eV, but with an ε₂ of 31 that is too damped to count as a plasmon. The lowest zero that is sharp, or has little loss, is the plasmon at 19.64 eV.", "Up to 8 eV, the mean ε₂ of the transitions between bands has a local peak of 18 at 2.6 eV. It is already over 1 at 0.3 eV, the lowest energy that is looked at, so no onset is given. A clear window, in which it stays under 1 just above the plasmon, is looked for only where the plasmon lies under 5 eV.", "At 633 nm, depending on the polarisation, it reflects 37% across c and 44% along c, a contrast of 8 points by the unrounded values.", "Between 0.5 and 5 eV, a small sphere of it in water absorbs with its most prominent peak at 0.80 eV, where its cross-section for each volume is 5.5 μm² per μm³ and ε is 0.15 + 10i for the polarisation that absorbs most. By 5 eV that cross-section has risen further, to 42. The sphere's plasmon needs ε₁ near −3.5 and a small ε₂.", "From 5.06 eV to 6.65 eV, ε₁ is negative for one polarisation and positive for another, and that is the widest of several such stretches. But to count as hyperbolic it has to be larger in size than ε₂ in both, and no such range is 0.05 eV wide. Within that stretch it comes nearest at 5.40 eV, where ε is 1.6 + 10i across c and −0.95 + 9.6i along c."]}, "run_times": {"this_property": ["r²SCAN single point with independent-particle optics (10 atoms, 384 k-points, 192-point k-mesh for the optics, 145 bands, k·p interpolation between the k-points): 1.8 min on 4 vCPUs (Intel Xeon)."]}}